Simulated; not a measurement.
{"fragment": "Ru(acac)", "formula": "RuC5H7O2", "abbreviations": {"acac": "acetylacetonate, C5H7O2"}, "face": "CsCl-type RuSi(110)", "about": "Part of a network of reactions for the thermal atomic layer deposition of RuSi on itself. The slab was cut from the crystal at rev-vdW-DF2's lattice (a = 2.931 Å), and is 6.3 Å thick, with its lowest 50% of atoms held and Ru and Si outermost. In rev-vdW-DF2 it had the lowest surface energy of 8 endings of 5 low-index faces that aren't polar, each in its smallest cell, at chemical potentials midway between those of the film's equilibria with its two neighbouring solids. In rev-vdW-DF2's tests of this slab with Cl, CO and an adatom, a finer k-mesh than the energies' moved an energy of adsorption by up to 0.03 eV (1.5%), a wider cell (where the site was the same) by 0.02 eV (1.1%), and more held layers by 0.04 eV (2.2%), where the percentages are of those energies' mean size. The film is taken to be this form of the crystal, though it may grow in another, or be amorphous.", "method": "Plane-wave PAW DFT. rev-vdW-DF2 made the structures and vibrations, from starts that learned potentials proposed, and r²SCAN+rVV10, optB88-vdW and RPBE are single points on those structures. optB88-vdW is close kin to rev-vdW-DF2, so their agreement shows little, and RPBE has no dispersion, so it binds large fragments too weakly. A star marks what is adsorbed. Each fragment is alone in its cell on a clean face, where a film that grows is crowded and rough. Energies are electronic, with no zero-point energy unless they say so. The slab is Ru32Si32, with its lowest 32 atoms held, in a cell of 0.97 nm² by 25 Å, with a dipole correction. Its k-mesh is 2×2 shifted for structures and 3×3 for energies, which are extrapolated from a Gaussian smearing of 0.2 eV. Each energy had a search for lower electronic states. rev-vdW-DF2's also tested for a magnet, and the other methods have spin only where it found one. Free molecules and solids were relaxed in rev-vdW-DF2 too, in cells and meshes of their own, and each method has one cutoff for them and the slab. Atoms count as bonded within 1.22 times the sum of their covalent radii plus 0.1 Å, and hollows of different stacking aren't told apart. Wavenumbers are with the slab held still, so by the reduced mass the stretch of a bond to one of its atoms is too low, by up to about half where that atom is much the lighter.", "search": "The learned potential PET-MAD relaxed 112 starts, which were made by docking it at random sites. It then tried 96 changes to the lowest. Another learned potential relaxed 144 more starts. DFT relaxed 5 of the proposed structures.", "known_errors": ["Against 9 binding energies of H, O and small molecules on Ru, Rh and Ir, derived from measurements, the mean absolute error was 0.33 eV (29% of the mean size) in rev-vdW-DF2, 0.49 (43%) in r²SCAN+rVV10, 0.33 (29%) in optB88-vdW and 0.29 (25%) in RPBE. In rev-vdW-DF2, all of them were too strong. RPBE's error is mostly that of NH₃ and two alkanes, which it binds too weakly or not at all. In rev-vdW-DF2, 7 differences between them of over 0.2 eV (0.61 on average) were 25% off, and 100% had the right sign. So rev-vdW-DF2 missed our pass mark (0.2 eV and 25%, with differences under 50% off and 85% right in sign). Trends between faces are barely tested. No measured case had a halogen, a precursor or a large ligand, or was on Mo or a compound.", "In all 26 whole reactions that were checked against tabulated enthalpies (of metal halides, carbonyls and RuO₄), all four methods put the way from the gaseous precursor to the film too far uphill, by a mean 1.6 to 1.9 eV a molecule (47% to 57% of the mean size). Their spread doesn't show this error, and how it's shared among the steps is unknown.", "A random 75 early fragments were searched again, about three times as hard and from another seed. In rev-vdW-DF2 that found a state over 0.1 eV lower (3% of a mean formation energy) in 6 of them, by at most 0.8 eV. The larger ones among them had had about 50 to 65 starts on PET-MAD, where later ones have 112."], "first_starts_that_became_something_else_on_PET-MAD": {"Ru* + acac*": 1, "Ru(CH3C(CH)O)(CH3CO)*": 1, "RuH(CH3C(O)CC(CH3)O)*": 1}, "formation_energy_eV": {"reaction": "Ru(solid) + 5 CH4(g) + 2 H2O(g) → Ru(acac)* + 8.5 H2(g)", "rev-vdW-DF2": 5.67, "r²SCAN+rVV10": 6.18, "optB88-vdW": 5.37, "RPBE": 6.97, "range": "1.60 eV, 26% of their mean size (0.81 eV without RPBE)", "signs": "agree"}, "in_rev-vdW-DF2": {"bonded": "Ru to 2 Ru and 2 Si", "bonds_to_the_slab_Å": {"Ru1–Si(s)": [2.27, 2.44], "Ru1–Ru(s)": [2.44, 2.94]}, "own_bonds_Å": {"C2–C6": 1.5, "Ru1–O7": 2.0, "C6–O7": 1.29, "C6–C8": 1.4, "C8–C10": 1.4, "C10–C11": 1.5, "Ru1–O15": 2.06, "C10–O15": 1.28}, "bader_charge_e": -0.43, "bader_charges_e": {"Ru1": 0.1, "C2": 0.02, "C6": 0.72, "O7": -1.08, "C8": -0.04, "C10": 0.74, "C11": 0.02, "O15": -1.09}, "work_function_eV": {"clean": 5.14, "with_it": 3.82}, "d_band_centre_of_the_bonded_atoms_when_clean_eV": -1.33, "largest_move_of_a_slab_atom_Å": 0.34, "wavenumbers_cm-1": "29 37 46 95 102 107 122 128 142 170 205 243 263 277 410 439 530 584 649 660 778 930 934 1004 1009 1017 1018 1174 1263 1345 1349 1363 1417 1420 1422 1436 1507 1520 2949 2954 3003 3009 3048 3052 3112", "poses_and_their_eV_above_it_on_the_structures_mesh": [["Ru to 2 Ru and 2 Si; C to 1 Ru", -0.01], ["Ru to 2 Ru and 2 Si", 0.0], ["Ru to 2 Ru and 2 Si; C to 1 Ru", 0.1]], "structure_Å": "Ru1 0.00 0.00 1.58; C2 1.65 0.58 5.52; H3 1.26 0.52 6.55; H4 2.46 -0.16 5.39; H5 2.08 1.57 5.35; C6 0.57 0.31 4.50; O7 0.99 0.34 3.28; C8 -0.75 0.08 4.89; H9 -0.97 0.10 5.95; C10 -1.80 -0.19 4.00; C11 -3.20 -0.42 4.51; H12 -3.56 -1.40 4.16; H13 -3.87 0.34 4.08; H14 -3.25 -0.38 5.61; O15 -1.70 -0.26 2.72; Si(s) 0.53 1.56 0.03; Si(s) -1.39 -1.28 0.02; Ru(s) 1.27 -1.26 -0.08; Ru(s) -2.05 1.23 -0.13"}, "run_times": ["a search for a fragment's poses with the learned potential PET-MAD (79 atoms): 1,062 s on 16 vCPUs (Intel Xeon).", "relaxations with a learned potential, and not DFT (79 atoms): 35 s on one shared H100.", "rev-vdW-DF2 relaxation of a slab, 6 runs (64 to 79 atoms): 22 to 988 s each on 16 vCPUs (AMD EPYC, Intel Xeon).", "rev-vdW-DF2 single point on a slab, with a search for lower electronic states, 4 runs (64 to 79 atoms): 13 to 865 s each on 16 vCPUs (AMD EPYC, Intel Xeon).", "r²SCAN+rVV10 single point on a slab, with a search for lower electronic states, 2 runs (64 to 79 atoms): 76 to 79 s each on 16 vCPUs (AMD EPYC).", "optB88-vdW single point on a slab, with a search for lower electronic states, 2 runs (64 to 79 atoms): 22 to 55 s each on 16 vCPUs (AMD EPYC, Intel Xeon).", "RPBE single point on a slab, with a search for lower electronic states, 2 runs (64 to 79 atoms): 19 to 29 s each on 16 vCPUs (AMD EPYC).", "rev-vdW-DF2 force constants of an adsorbate by finite differences in the DFT code, 3 runs (79 atoms): 425 to 745 s each on 16 vCPUs (AMD EPYC, Intel Xeon)."]}